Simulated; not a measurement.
{"formula": "C2H4LiN5O6", "space_group": "C2/c", "property": "relaxed structure and formation energy", "method": {"name": "r²SCAN+rVV10", "program": "dft", "known_error": "On molecular and organic crystals with hydrogen in our tests, none with a Hubbard U, it put 14 formation energies 0.1 eV per atom below their measured enthalpies, and made volumes 5% too small, on average. Its competing phases and elements may have used any of our builds. Put on one zero, their energies agreed within 0.13 meV per atom in nine of ten, but about one magnetic run in fifty ended in another state."}, "notes": ["A learned potential took the relaxation's first steps, and DFT finished it. No distortion of lower symmetry was looked for, except any that an order of spins or orbitals brings, so the crystal may be unstable against one.", "The hull is built from a list of measured and predicted phases of these elements, in the same method. Most of those were relaxed by a learned potential and then loosely by DFT, which in a few left the potential's cell as it was.", "The formation energy leaves out zero-point energy, which matters with so much hydrogen.", "An organic compound can lie far above the hull and still keep, since its bonds change only over high barriers.", "The groups are judged by their atoms' distances, and leave out bonds to metals.", "A label such as O1 counts that element's sites, in the structure's order.", "The formation energy is relative to bcc Li, graphite, O₂ molecules, N₂ molecules and H₂ molecules.", "Our list of phases has no other structure of this formula, so none was compared.", "The gap in r²SCAN+rVV10 is typically 20 to 30% too narrow, by our tests."], "values": {"formation_energy_eV_per_atom": -0.526, "energy_above_hull_meV_per_atom": 488, "cohesive_energy_eV_per_atom": 4.27, "band_gap_eV": 3.12, "gap_is_direct": false, "least_direct_gap_eV": 3.2, "density_g_per_cm3": 1.89, "volume_Å3_per_atom": 9.8, "magnetic_order": "none", "covalent_groups_of_non_metals_per_formula_unit": {"C2N5O4": 1, "H2O": 2}, "dimensions_of_bonding": 1, "is_polar": false, "nearest_neighbours_Å": {"O–H": 0.97, "O–N": 1.22, "C–N": 1.33, "Li–O": 2.01}, "neighbours": {"Li": "4 O (2 at 2.01 and 2 at 2.34 Å) and 1 N at 2.15 Å", "C": "3 N (1 at 1.33, 1 at 1.34 and 1 at 1.44 Å)", "O1": "2 H at 0.97 and 0.98 Å (105° apart) and 2 Li at 2.01 and 2.34 Å (Li–O–Li 96°)", "O2 and O3": "1 N at 1.22 to 1.23 Å", "N1": "2 C at 1.33 Å (99° apart) and 1 Li at 2.15 Å", "N2": "1 C at 1.34 Å and 1 N at 1.34 Å (C–N–N 105°)", "N3": "2 O at 1.22 and 1.23 Å (126° apart) and 1 C at 1.44 Å", "H1": "1 O at 0.98 Å, facing 1 N at 1.93 Å (O–H···N 164°)", "H2": "1 O at 0.97 Å, facing 1 O at 1.97 Å (O–H···O 169°)"}, "shortest_distances_of_other_pairs_Å": {"Li–Li": 3.25}, "lowest_mixture_of_other_formulas": [{"formula": "LiHCO3", "space_group": "P-1", "share_of_atoms": 0.333, "formation_energy_eV_per_atom": -1.654, "structure_is_by_analogy": true}, {"formula": "N2", "space_group": "P4_2/mnm", "share_of_atoms": 0.259, "formation_energy_eV_per_atom": -0.047, "structure_is_from": "the Materials Project"}, {"formula": "NH4HCO3", "space_group": "Pccn", "share_of_atoms": 0.185, "formation_energy_eV_per_atom": -0.965, "structure_is_from": "the Materials Project"}, {"formula": "CO2", "space_group": "Pa-3", "share_of_atoms": 0.111, "formation_energy_eV_per_atom": -1.384, "structure_is_from": "the Materials Project"}, {"formula": "H2O", "space_group": "R-3", "share_of_atoms": 0.111, "formation_energy_eV_per_atom": -1.067, "structure_is_from": "the Materials Project"}], "energy_above_that_mixture_meV_per_atom": 488}, "structure": {"cell": {"a": 15.134, "b": 8.281, "c": 6.155, "beta": 113.89}, "sites": [["Li", "4e", 0, 0.0623, 0.25], ["C", "8f", 0.0694, 0.4265, 0.2676], ["O", "8f", 0.0834, 0.0906, 0.6612], ["O", "8f", 0.1748, 0.2303, 0.2706], ["O", "8f", 0.2216, 0.4811, 0.3025], ["N", "4e", 0, 0.3223, 0.25], ["N", "8f", 0.046, 0.4174, 0.7617], ["N", "8f", 0.1623, 0.3748, 0.2824], ["H", "8f", 0.0836, 0.2037, 0.7076], ["H", "8f", 0.1504, 0.0649, 0.6952]], "relaxed_in": "r²SCAN+rVV10", "before_relaxation": {"source": "a calculated one from the Materials Cloud three-dimensional crystals database, as copied in the data set Massive Atomic Diversity", "space_group": "C2/c", "cell": {"a": 15.059, "b": 8.263, "c": 6.311, "beta": 112.13}, "sites": [["Li", "4e", 0, 0.0605, 0.25], ["C", "8f", 0.0692, 0.4286, 0.2623], ["O", "8f", 0.0821, 0.0934, 0.6542], ["O", "8f", 0.1753, 0.2289, 0.2793], ["O", "8f", 0.2213, 0.4808, 0.2871], ["N", "4e", 0, 0.3243, 0.25], ["N", "8f", 0.0456, 0.4143, 0.7579], ["N", "8f", 0.1622, 0.3749, 0.2776], ["H", "8f", 0.0806, 0.2086, 0.6992], ["H", "8f", 0.1501, 0.0697, 0.6857]]}}, "notes_on_the_results": {"notes": ["Through its 4 O, Li shares edges with 2 Li. That count leaves out C and N.", "The strongest bonds, judged by their lengths, form chains, and the shortest contact between those is N–H at 1.93 Å. Between atoms other than H it is O–O at 2.74 Å.", "No moments survive from a start with parallel spins.", "The band gap is indirect, from the zone-boundary point k = (1, 0, 0) to a point near k = (0.36, 0, −0.41). The least direct gap lies at Γ. Here k is in the reciprocal axes of the conventional cell."]}, "run_times": {"relaxation_and_ground_state": ["The learned potential PET-MAD, first guess at the structure, which DFT may not use (36 atoms): 21 s on 4 vCPUs (Intel Xeon).", "r²SCAN+rVV10 single point (36 atoms, 30 k-points, spin-polarised): 8 s on 16 vCPUs (Intel Xeon).", "r²SCAN+rVV10 relaxation, 2 runs (36 atoms): 14 s (30 k-points, 12 steps) and 14 s (120 k-points, 2 steps) on 16 vCPUs.", "r²SCAN+rVV10 single point with band energies, 3 runs (36 atoms, 30 k-points): from 5 s (bands at 11 k-points) to 15 s (bands at 77 k-points) on 16 vCPUs (Intel Xeon), summing to 32 s.", "Together these used 20 vCPU-minutes."]}}